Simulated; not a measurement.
{"formula": "Sc5Co4Ag", "space_group": "P4/mmm", "property": "relaxed structure and formation energy", "method": {"name": "r²SCAN", "program": "dft", "known_error": "On magnetic metals in our tests, it missed measured formation enthalpies by 0.08 eV per atom and volumes by 2% on average. Its competing phases and elements may have used one too. Put on one zero, their energies agreed within 0.13 meV per atom in nine of ten, but about one magnetic run in fifty ended in another state."}, "notes": ["A learned potential took the relaxation's first steps, and DFT finished it. No distortion of lower symmetry was looked for, except any that an order of spins or orbitals brings, so the crystal may be unstable against one.", "The hull is built from a list of measured and predicted phases of these elements, in the same method. Most of those were relaxed by a learned potential and then loosely by DFT, which in a few left the potential's cell as it was.", "In our tests the cohesive energies of 22 transition metals missed by 0.4 eV per atom on average, and a compound carries its elements' errors in proportion.", "The states at the Fermi level are averaged over about 0.1 eV.", "A label such as Sc1 counts that element's sites, in the structure's order.", "The formation energy is relative to hcp Sc (ferromagnetic in r²SCAN, unlike the real metal; the moments lower that metal by about 40 meV per Sc atom), ferromagnetic fcc Co (lower in r²SCAN than its usual form) and fcc Ag.", "Our list of phases has no other structure of this formula, so none was compared.", "r²SCAN puts the magnetic metals Cr, Fe and Co too low in energy beside many of their compounds, so one that has been made can seem unstable, most of all where that element is among its competing phases. In our tests, the formation energies of CoSb, Co₂P, Zr₂Co, HfCo₂, FeGe, FeSi and Cr₃Si lay about 0.1 to 0.2 eV per atom above measured ones, but those of Pt's alloys with Cr or Fe (CrPt₃, FePt, FePt₃ and Fe₃Pt) lay about as far below.", "r²SCAN can give a metal moments that are too large, or that the real one lacks, and can choose the wrong order."], "structure": {"cell": {"a": 3.161, "c": 16.45}, "sites": [["Sc", "1a", 0, 0, 0], ["Sc", "2g", 0, 0, 0.1895], ["Sc", "2g", 0, 0, 0.3783], ["Co", "2h", 0.5, 0.5, 0.0956], ["Co", "2h", 0.5, 0.5, 0.2888], ["Ag", "1d", 0.5, 0.5, 0.5]], "relaxed_in": "r²SCAN", "before_relaxation": {"source": "a calculated one from the Open Quantum Materials Database", "space_group": "P4/mmm", "cell": {"a": 3.115, "c": 16.616}, "sites": [["Sc", "1a", 0, 0, 0], ["Sc", "2g", 0, 0, 0.1875], ["Sc", "2g", 0, 0, 0.3747], ["Co", "2h", 0.5, 0.5, 0.094], ["Co", "2h", 0.5, 0.5, 0.2843], ["Ag", "1d", 0.5, 0.5, 0.5]]}}, "values": {"formation_energy_eV_per_atom": -0.306, "energy_above_hull_meV_per_atom": 2, "cohesive_energy_eV_per_atom": 4.5, "band_gap_eV": 0.0, "states_at_fermi_level_per_eV_per_atom": 0.36, "unenhanced_sommerfeld_coefficient_mJ_per_K2_per_mol_of_atoms": 0.85, "density_g_per_cm3": 5.74, "volume_Å3_per_atom": 16.43, "magnetic_order": "antiferromagnetic", "kind_of_order_is_decided_in_this_method": true, "net_moment_μB_per_formula_unit": 0.0, "dimensions_of_bonding": 3, "is_polar": false, "nearest_neighbours_Å": {"Sc–Co": 2.68, "Sc–Ag": 3.0}, "neighbours": {"Sc1": "8 Co at 2.73 Å and 6 Sc (2 at 3.12 and 4 at 3.16 Å)", "Sc2": "8 Co (4 at 2.72 and 4 at 2.77 Å) and 6 Sc (1 at 3.11, 1 at 3.12 and 4 at 3.16 Å)", "Sc3": "4 Co at 2.68 Å, 4 Ag at 3.00 Å and 5 Sc (1 at 3.11 and 4 at 3.16 Å)", "Co1": "8 Sc (4 at 2.72 and 4 at 2.73 Å) and 6 Co (1 at 3.14, 4 at 3.16 and 1 at 3.18 Å)", "Co2": "8 Sc (4 at 2.68 and 4 at 2.77 Å) and 5 Co (4 at 3.16 and 1 at 3.18 Å)", "Ag": "8 Sc at 3.00 Å and 4 Ag at 3.16 Å"}, "shortest_distances_of_other_pairs_Å": {"Co–Ag": 3.47}, "lowest_mixture_of_other_formulas": [{"formula": "Sc3Co2Ag", "space_group": "P4/mmm", "share_of_atoms": 0.6, "formation_energy_eV_per_atom": -0.317, "structure_is_by_analogy": true}, {"formula": "ScCo", "space_group": "Pm-3m", "share_of_atoms": 0.4, "formation_energy_eV_per_atom": -0.295, "structure_is_from": "the Materials Project"}], "energy_above_that_mixture_meV_per_atom": 2}, "notes_on_the_results": {"notes": ["The relaxed crystal is itself among the listed phases, one from OQMD."]}, "run_times": {"relaxation_and_ground_state": ["The learned potential PET-OMat, first guess at the structure, which DFT may not use (10 atoms): 10 s on 4 vCPUs (AMD EPYC).", "r²SCAN single point, 2 runs (10 atoms, spin-polarised): 22 s (64 k-points) and 59 s (288 k-points, light settings) on 4 vCPUs (AMD EPYC).", "r²SCAN single point, 5 runs (20 atoms, 144 k-points, spin-polarised, light settings): 16 s to 3.1 min each on 16 vCPUs (AMD EPYC), summing to 4.5 min.", "r²SCAN relaxation, 5 runs (spin-polarised): from 19 s (10 atoms, 288 k-points, 6 steps) to 47 s (20 atoms, 144 k-points, 5 steps) on 16 vCPUs (AMD EPYC), summing to 2.9 min.", "r²SCAN single point, 8 runs (10 atoms): from 14 s (288 k-points, light settings) to 45 s (512 k-points, spin-polarised) on 4 vCPUs (AMD EPYC), summing to 4.2 min.", "r²SCAN single point, 15 runs (20 atoms, spin-polarised): from 15 s (144 k-points, light settings) to 43 s (256 k-points) on 16 vCPUs, summing to 6.2 min.", "r²SCAN single point with band energies (20 atoms, 256 k-points, bands at 113 k-points, spin-polarised): 59 s on 16 vCPUs (AMD EPYC).", "Together these used 4.3 vCPU-hours."]}}